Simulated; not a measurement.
{"formula": "La2AuZn3Ge4", "space_group": "P-4m2", "property": "orbital make-up of the electronic states", "method": {"name": "r²SCAN, with Löwdin's projections of the states", "program": "our DFT code", "known_error": "In our tests on 61 crystals, our DFT code and VASP agreed within 0.05 eV on a centre and 1 point on a share nine times in ten, but another choice of orbitals often changes a share by 10 to 60% of itself, and typically moves a centre by 0.1 eV, or by 0.3 for an early metal's d and 0.7 for a metal's p."}, "notes": ["Our DFT code projects the states on free atoms' orbitals, made orthogonal by Löwdin's method, and our own script averages over energy, so counts and shares are approximate.", "A shell's centre is the mean energy of the middle 80% of its filled states, over all its element's atoms, and its marks are the means around their 10% and 90% points. Its count includes its share of the bonds, so a formally empty shell has one too.", "In our tests against measurement (in arXiv:1505.05245 and arXiv:2007.11150), r²SCAN put the d states of Zn and Cd 1.6 to 3.2 eV too high.", "Energies are from the Fermi level, and states are counted down to −12 eV, or −17 for La 5d, Zn 3d, Ge 4s and Ge 4p. A shell may have gaps between its marks, so its centre is a mean and needn't be a level. Weight in a distant band can pull a mark far out, and the centre too.", "Densities of states are of both spins, and are converged to about 5%, except beside narrow peaks and in dips. Those at the Fermi level are averaged over about 0.1 eV, so beside a steep edge they take in its tail.", "The rest of the states lies in shells that aren't named, such as most elements' outer s, or in no orbital, as between the atoms. Most metals' empty p shells aren't projected on, so their neighbours' counts and shares take in part of that weight.", "The d shell of La is wide enough to take in part of the neighbours' states, so its weight in the filled states and at the Fermi level can be too high.", "The f shell of La is empty in the free atom, so its count is mixed in from other states, and its weight in the filled states and at the Fermi level depends much on the projection.", "These states are calculated without spin–orbit coupling, which would split Au 5d."], "values": {"filled_shells": {"La 5d": {"electrons_per_atom": 2.2, "centre_eV": -3.17, "lower_mark_eV": -8.7, "upper_mark_eV": -0.8}, "La 4f": {"electrons_per_atom": 0.2, "centre_eV": -1.77, "lower_mark_eV": -5.7, "upper_mark_eV": -0.2}, "Au 5d": {"electrons_per_atom": 9.6, "centre_eV": -5.42, "lower_mark_eV": -6.4, "upper_mark_eV": -3.6}, "Zn 3d": {"electrons_per_atom": 9.9, "centre_eV": -8.11, "lower_mark_eV": -8.4, "upper_mark_eV": -7.7}, "Ge 4s": {"electrons_per_atom": 1.6, "centre_eV": -8.95, "lower_mark_eV": -11.0, "upper_mark_eV": -3.5}, "Ge 4p": {"electrons_per_atom": 3.3, "centre_eV": -3.38, "lower_mark_eV": -7.1, "upper_mark_eV": -1.0}}, "states_at_the_fermi_level_per_eV_per_atom": 0.19, "mean_states_per_eV_per_atom_in_ranges_from_the_fermi_level": {"−1.5 to 0 eV": 0.29, "−0.3 to 0 eV": 0.19, "0 to 0.3 eV": 0.2, "0 to 1.5 eV": 0.61}, "shares_at_the_fermi_level_percent": {"Ge 4p": 44, "La 5d": 21, "La 4f": 12, "Ge 4s": 6, "Au 5d": 3, "Zn 3d": 1, "the rest": 15}, "states_at_the_fermi_level_per_eV_per_atom_of_its_element": {"La 5d": 0.19, "La 4f": 0.11, "Au 5d": 0.049, "Zn 3d": 0.008, "Ge 4s": 0.026, "Ge 4p": 0.2}}, "structure": {"cell": {"a": 4.422, "c": 10.259}, "sites": [["La", "2g", 0, 0.5, 0.251], ["Au", "1a", 0, 0, 0], ["Zn", "1b", 0.5, 0.5, 0], ["Zn", "2g", 0, 0.5, 0.6249], ["Ge", "1c", 0.5, 0.5, 0.5], ["Ge", "1d", 0, 0, 0.5], ["Ge", "2g", 0, 0.5, 0.8617]], "relaxed_in": "r²SCAN", "starting_structure": "a calculated one from the Alexandria database"}, "ground_state": {"method": "r²SCAN", "program": "our DFT code", "energy_above_hull_meV_per_atom": 24, "magnetic_order": "none"}, "notes_on_the_results": {"notes": ["Within 1.5 eV of the Fermi level the density of states, per eV and atom and averaged over about 0.1 eV, is highest (1.59) at the upper end of that range. Within 1.5 eV of the Fermi level it is lowest (0.17) at +0.25 eV."]}, "run_times": {"this_property": ["Our DFT code, r²SCAN single point with density of states (10 atoms, 256 k-points, 1,575-point k-mesh for the density of states): 38 s on 16 vCPUs (AMD EPYC)."]}}